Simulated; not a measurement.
{"formula": "Cs5AgBr4", "space_group": "I4/mmm", "property": "band gap", "method": {"name": "HSE06, without phonons or spin–orbit coupling, but for the values that name the coupling", "program": "dft", "known_error": "In our tests on 80 compounds of Cu or Ag, HSE06 missed the measured gap by 0.35 eV on average, and was usually too narrow."}, "notes": ["Coordinates of k are in the reciprocal axes of the conventional cell."], "values": {"band_gap_eV": 1.93, "gap_type": "direct", "valence_top_at": "zone-boundary point k = (0.5, 0, 0.5)", "conduction_bottom_at": "zone-boundary point k = (0.5, 0, 0.5)", "least_direct_gap_eV": 1.93, "band_gap_with_spin_orbit_eV": 1.93}, "structure": {"cell": {"a": 5.13, "c": 36.317}, "sites": [["Cs", "2a", 0, 0, 0], ["Cs", "4e", 0, 0, 0.2], ["Cs", "4e", 0, 0, 0.3984], ["Ag", "2b", 0, 0, 0.5], ["Br", "4e", 0, 0, 0.1003], ["Br", "4e", 0, 0, 0.2993]], "relaxed_in": "r²SCAN+rVV10", "starting_structure": "a calculated one from the Alexandria database"}, "ground_state": {"method": "r²SCAN+rVV10", "program": "dft", "energy_above_hull_meV_per_atom": 84, "band_gap_eV": 1.71, "magnetic_order": "none"}, "notes_on_the_results": {"notes": ["Spin–orbit coupling doesn't change the gap in r²SCAN on this structure, and so is taken not to change HSE06's."]}, "run_times": {"this_property": ["HSE06 single point with band energies (10 atoms, 25 k-points, bands at 4 k-points): 21 s on 16 vCPUs (Intel Xeon).", "r²SCAN single point, 2 runs (10 atoms): 9 s (25 k-points) and 14 s (81 k-points) on 4 vCPUs (Intel Xeon).", "r²SCAN single point with band energies, 2 runs (10 atoms, 25 k-points): 8 s (bands at 13 k-points) and 10 s (bands at 30 k-points) on 4 vCPUs (AMD EPYC).", "r²SCAN+SOC single point with band energies (10 atoms, 25 k-points, with a search for the band edges over many further k-points): 19 s on 16 vCPUs (Intel Xeon).", "Together these used 13 vCPU-minutes.", "Of these, the runs added for a study of the band edges with spin–orbit coupling (methods run: r²SCAN, r²SCAN+SOC) used 7.8 vCPU-minutes.", "A calculation may also rest on runs that weren't added for it."]}}